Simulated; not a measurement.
{"formula": "CeNI", "space_group": "P4/nmm", "property": "refractive index and optical absorption", "method": {"name": "r²SCAN+rVV10 by independent particles, moved to HSE06's gap, without excitons, local fields, phonons or spin–orbit coupling", "program": "dft", "known_error": "In our tests on 54 crystals with direct gaps over 1.2 eV, it missed the refractive index measured below the gap by 3% on average, while Abbe numbers were about a quarter too high, and absorption near the edge was often only half the measured."}, "notes": ["Local fields would lower the index and the absorption most for light polarised perpendicular to its layers. In our tests on four layered semiconductors, that index less the one within the layers was 0.2 to 0.6 too high, so a large birefringence may be half the real one, and a small one many times too small or of the wrong sign. If p, d or f levels of I form a band edge, spin–orbit coupling mixes them, which can brighten a weak or forbidden transition, though not one that parity forbids, and can shrink the spread between polarisations. r²SCAN+rVV10 misplaces the f levels of Ce, so the transitions from or to them are unreliable.", "The onsets share the error of HSE06's gap. In our three tests on gaps that end in an empty f level, HSE06 without spin–orbit coupling lay 0 to 1.1 eV above the measured optical gap.", "The remaining notes are on the crystal's structure and ground state.", "The gap in r²SCAN+rVV10 is typically 20 to 30% too narrow, by our tests.", "With spin–orbit coupling a gap in r²SCAN+rVV10 is usually too narrow, so it needn't be nearer the real one than the gap without."], "caution": "Some of these results are doubtful; see the notes after them.", "values": {"refractive_index_at_long_wavelengths": 2.73, "electronic_permittivity": 7.46, "refractive_index_at_589_nm": 3.28, "refractive_index_at_589_nm_by_polarisation": {"across c": 3.41, "along c": 3.0}, "birefringence_at_long_wavelengths": 0.225, "birefringence_at_589_nm": 0.412, "abbe_number": null, "onset_of_direct_absorption_at_1_per_μm_eV": 2.24, "onset_above_band_gap_eV": 0.02, "onset_of_direct_absorption_at_10_per_μm_eV": 2.5, "direct_absorption_at_589_nm_per_μm": 0, "efficiency_of_an_ideal_solar_cell_0.5_μm_thick_by_direct_absorption_percent": 17.4}, "structure": {"origin_choice": 2, "cell": {"a": 3.997, "c": 9.188}, "sites": [["Ce", "2c", 0.25, 0.25, 0.1205], ["N", "2a", 0.75, 0.25, 0], ["I", "2c", 0.25, 0.25, 0.6694]], "relaxed_in": "r²SCAN+rVV10", "starting_structure": "a calculated one from the Alexandria database"}, "ground_state": {"method": "r²SCAN+rVV10", "program": "dft", "energy_above_hull_meV_per_atom": 0, "magnetic_order": "none"}, "notes_on_the_results": {"notes": ["Every transition is moved up by 0.85 eV, which makes the least direct gap 2.22 eV, as in HSE06. That is also its band gap.", "The transition across r²SCAN+rVV10's least direct gap, at Γ, is weak: its Kane energy 2|p|²/m is 0.40 eV, as a mean over polarisations (0.60 across c and 0.00 along c). That is summed over the 2 transitions within about 0.03 eV of the lowest. No transition at that point up to 3.0 eV higher has a mean Kane energy of 1 eV.", "Some polarisation reaches 1 per μm at 2.23 eV, and at 2.50 eV all of them do, a spread of 0.26 eV. By axis, it is first reached at 2.23 eV across c and 2.50 eV along c.", "Up to 9 eV, the mean ε₂, smoothed by 0.1 eV, has peaks of 11 at 2.7 eV and 8.2 at 7.6 eV.", "The mean index rises by 1.3435 from 656 to 486 nm, for an Abbe number of 1.7, which doesn't count, since the crystal absorbs at or near those wavelengths.", "Sunlight (AM1.5G) offers 10.2 mA/cm² above the band gap of 2.22 eV, of which a film 500 nm thick on a mirror, with no reflection at its front, absorbs 9.8. With only the radiative loss of a perfect absorber with that gap, a film's efficiency would be 17.4%.", "Spin–orbit coupling, which is left out, narrows the least direct gap by 0.34 eV, and may move the onsets by as much. The absorption at 589 nm could then be much stronger. A solar cell's efficiency could be far from this one."]}, "run_times": {"this_property": ["HSE06 single point with band energies (6 atoms, 147 k-points, bands at 9 k-points): 1.7 min on 16 vCPUs (Intel Xeon).", "r²SCAN+rVV10 single point with independent-particle optics (6 atoms, 100 k-points, 50-point k-mesh for the optics, 86 bands, k·p interpolation between the k-points): 49 s on 4 vCPUs (Intel Xeon).", "r²SCAN+rVV10 single point with independent-particle optics (6 atoms, 100 k-points, 1 k-point for the optics, 34 empty bands): 34 s on 4 vCPUs (Intel Xeon).", "Together these used 32 vCPU-minutes."]}}